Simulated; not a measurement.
{"formula": "HfPtGa", "space_group": "P-62m", "property": "Bader charges", "method": {"name": "r²SCAN, with Bader's analysis of the density", "program": "our DFT code", "known_error": "In our tests on over 100 crystals, our DFT code's and VASP's mean charges of an element differed by 0.01 e in the median, and by about 0.3 e at most, in perchlorates, where our DFT code's match a calculation with all the electrons."}, "notes": ["Sites are numbered by element in the order of the structure's list, and are given only where an element's atoms differ by 0.05 e or more.", "A Bader charge is not an oxidation state: in a salt it's usually smaller, and in an alloy it also counts how the atoms share the space.", "Our own script averages the atoms' charges, and gives any maximum of the density on a bond between two like atoms of a non-metal or metalloid to those atoms.", "Electrons between the atoms, as in an electride, count as an atom's unless the density has a maximum there.", "The values leave out spin–orbit coupling."], "structure": {"cell": {"a": 7.113, "c": 3.547}, "sites": [["Hf", "3f", 0.3953, 0, 0], ["Pt", "1a", 0, 0, 0], ["Pt", "2d", "1/3", "2/3", 0.5], ["Ga", "3g", 0.7343, 0, 0.5]], "relaxed_in": "r²SCAN", "starting_structure": "a calculated one from the Alexandria database"}, "values": {"mean_charges_e": {"Hf": 1.83, "Pt": -1.98, "Ga": 0.15}, "charges_of_unlike_sites_e": {"Pt1": -1.75, "Pt2": -2.1}, "mean_basin_volumes_Å3": {"Hf": 13.3, "Pt": 23.8, "Ga": 14.6}}, "ground_state": {"method": "r²SCAN", "program": "our DFT code", "energy_above_hull_meV_per_atom": 12, "magnetic_order": "none"}, "notes_on_the_results": {"notes": ["The remaining notes are on the crystal's structure and ground state.", "The crystal lies 12 meV per atom above another structure of this formula, one from the Materials Project in space group P-62c."]}, "run_times": {"this_property": ["Our DFT code, r²SCAN single point with Bader charges (9 atoms, 686 k-points): 37 s on 4 vCPUs (Intel Xeon)."]}}